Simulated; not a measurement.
{"formula": "CrPt9Al2", "space_group": "P4/mmm", "property": "altermagnetism and spin splitting", "method": {"name": "r²SCAN", "program": "dft", "known_error": "Its classing of a given order agreed with a second analysis for all 137 antiferromagnets in our tests, so it is as sure as the calculated order and structure."}, "notes": ["In the calculated order, spins are parallel out to 11.01 Å, and opposed in 1/3 of the Cr–Cr pairs at 11.68 Å and in half at 12.31 Å. The real crystal's pattern can be another.", "The values leave out spin–orbit coupling.", "The remaining notes are on the crystal's structure and ground state.", "r²SCAN puts the magnetic metals Cr, Fe and Co too low in energy beside many of their compounds, so one that has been made can seem unstable, most of all where that element is among its competing phases.", "A non-collinear magnetic order, of which none was calculated, may be lower.", "r²SCAN can give a metal moments that are too large, or that the real one lacks, and can choose the wrong order."], "values": {"is_altermagnet": false, "largest_spin_moment_within_a_sphere_μB": 3.14}, "structure": {"cell": {"a": 3.894, "c": 11.678}, "sites": [["Cr", "1a", 0, 0, 0], ["Pt", "1c", 0.5, 0.5, 0], ["Pt", "2e", 0, 0.5, 0.5], ["Pt", "2h", 0.5, 0.5, 0.3342], ["Pt", "4i", 0, 0.5, 0.1681], ["Al", "2g", 0, 0, 0.3339]], "relaxed_in": "r²SCAN", "starting_structure": "a calculated one from the Alexandria database"}, "ground_state": {"method": "r²SCAN", "program": "dft", "energy_above_hull_meV_per_atom": 17, "magnetic_order": "antiferromagnetic"}, "notes_on_the_results": {"notes": ["It isn't an altermagnet, since a translation takes one spin's atoms to the other's, which makes the two spins' bands the same at every k-point. None of the orders that were searched is one."]}}